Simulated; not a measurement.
{"formula": "Sc2ZrRu3", "space_group": "P-3m1", "property": "Bader charges", "method": {"name": "r²SCAN, with Bader's analysis of the density", "program": "our DFT code", "known_error": "In our tests on over 100 crystals, our DFT code's and VASP's mean charges of an element differed by 0.01 e in the median, and by about 0.3 e at most, in perchlorates, where our DFT code's match a calculation with all the electrons."}, "notes": ["Sites are numbered by element in the order of the structure's list, and are given only where an element's atoms differ by 0.05 e or more.", "A Bader charge is not an oxidation state: in a salt it's usually smaller, and in an alloy it also counts how the atoms share the space.", "Our own script averages the atoms' charges, and gives any maximum of the density on a bond between two like atoms of a non-metal or metalloid to those atoms.", "Electrons between the atoms, as in an electride, count as an atom's unless the density has a maximum there."], "values": {"mean_charges_e": {"Sc": 1.5, "Zr": 1.48, "Ru": -1.5}, "charges_of_unlike_sites_e": {"Ru1": -1.48, "Ru2": -1.46, "Ru3": -1.55}, "mean_basin_volumes_Å3": {"Sc": 10.0, "Zr": 13.1, "Ru": 22.2}}, "structure": {"cell": {"a": 4.548, "c": 11.112}, "sites": [["Sc", "1a", 0, 0, 0], ["Sc", "1b", 0, 0, 0.5], ["Sc", "2d", "1/3", "2/3", 0.1624], ["Zr", "2d", "1/3", "2/3", 0.6689], ["Ru", "2c", 0, 0, 0.2514], ["Ru", "2d", "1/3", "2/3", 0.4166], ["Ru", "2d", "1/3", "2/3", 0.9149]], "relaxed_in": "r²SCAN", "starting_structure": "a calculated one from the Alexandria database"}, "ground_state": {"method": "r²SCAN", "program": "our DFT code", "energy_above_hull_meV_per_atom": 1, "magnetic_order": "none"}, "run_times": {"this_property": ["Our DFT code, r²SCAN single point with Bader charges (12 atoms, 605 k-points): 38 s on 4 vCPUs (Intel Xeon)."]}}